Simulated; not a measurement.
{"title": "Al dissolved in NbSi₂", "series": ["Al in silicides, between the sites", "Al in silicides, on a metal's site", "Al in silicides, on a non-metal's site", "Guests in NbSi₂, between the sites", "Guests in NbSi₂, on the Nb site", "Guests in NbSi₂, on the Si site"], "method": "Plane-wave PAW DFT in our DFT code, in a neutral periodic cell of the ideal crystal, of fixed size, at 0 K, with no zero-point energy or spin–orbit coupling. The learned potential PET-OMat-S 1.0 proposed starting structures, and gives none of the values. r²SCAN relaxed them with quicker settings: a 2×2×2 k-mesh, a smearing of 0.2 eV, coarser grids, larger cores for a host's late metals, and plane waves that fade out around 390 eV. r²SCAN's energies are single points at those structures, on a 5×5×5 mesh (interpolated from a coarser one) with that cutoff at 390 eV and a search for lower electronic and magnetic states, and are extrapolated from a smearing of 0.1 eV to none. PBEsol, RPBE and optB86b-vdW gave single points on the coarse mesh, with spin only where r²SCAN has moments and with those structures stretched to each one's own lattice, and take r²SCAN's correction for the mesh.", "definitions": "A solution energy is that of putting one guest atom in the crystal, and is positive where that costs energy. The guest comes from face-centred cubic Al. A removed host atom goes to a reservoir at either of two limits. Each is where the host meets that pure element (body-centred cubic Nb; diamond-cubic Si) or, if that comes first, where the other element's vacancies cost nothing. Each method has its own limits, which are named as in r²SCAN. These are outer bounds, which ignore antisites, the host's other compounds and any that the guest would form. A relaxation volume is by how much the defect would swell the crystal at a fixed shape (which the bulk modulus also assumes), from the cell's pressure. The strain energy is roughly what that swelling would take off the solution energy, and hasn't been taken off. A route's highest saddle includes the making of any vacancy, and so is its activation energy in equilibrium, along its easiest direction. Routes and sites that aren't listed aren't compared, and may be lower.", "known_errors": "These solution energies haven't been checked against measurements. Interstitials' barriers in compounds haven't been checked against measurements. In compounds, activation energies were on average 51% off the measured ones, and 9 of 10 were too high. That misses our mark for the values. In tests, a final mesh 1.6 times as dense moved 9 solution energies by 0.03 eV on average (0.9% of their size, and 0.06 eV at most). Cells of twice the size moved 15 solution energies by 0.05 eV on average (1.4% of their size, and 0.19 eV at most). VASP in our DFT code's place moved 9 solution energies by 0.01 eV on average (0.3% of their size, and 0.03 eV at most).", "host": {"name": "NbSi₂", "structure": "CrSi₂ type", "space_group": "P6_222 (180)", "r²SCAN lattice constants, Å": [4.795, 4.795, 6.582], "r²SCAN bulk modulus, GPa": 185, "supercell": "162 sites, at least 13.16 Å from their images", "formation energy, eV per atom": {"r²SCAN": -0.54, "PBEsol": -0.66, "RPBE": -0.53, "optB86b-vdW": -0.53}, "r²SCAN mean Bader charges, e": {"Nb": 0.9, "Si": -0.45}, "r²SCAN chemical potentials, in eV from the pure elements'": {"Nb-rich": {"Nb": 0.0, "Si": -0.8}, "Si-rich": {"Nb": -1.61, "Si": 0.0}}}, "sites": {"on the Nb site": {"solution energy, eV": {"against pure Nb": {"r²SCAN": 3.32, "PBEsol": 3.1, "RPBE": 3.05, "optB86b-vdW": 3.07}, "Nb-rich": {"r²SCAN": 3.32, "PBEsol": 3.1, "RPBE": 3.05, "optB86b-vdW": 3.07}, "Si-rich": {"r²SCAN": 1.72, "PBEsol": 1.12, "RPBE": 1.47, "optB86b-vdW": 1.47}}, "agreement": "r²SCAN, PBEsol, RPBE and optB86b-vdW put its value against pure Nb from 3.05 to 3.32 eV, a spread of 8% of r²SCAN's value.", "in r²SCAN": {"guest's nearest atoms' distances, Å": {"Si": [2.61, 2.62, 2.62, 2.62, 2.74, 2.74, 2.74, 2.74, 2.91, 2.91], "Nb": [3.23, 3.24, 3.24, 3.24]}, "guest's Bader charge, e": 2.0, "guest's Bader volume, Å³": 6.0, "guest's moment, μB": 0.0, "relaxation volume, Å³": -0.6, "those distances in the perfect crystal, Å": {"Si": [2.61, 2.61, 2.61, 2.61, 2.74, 2.74, 2.74, 2.74, 2.84, 2.84], "Nb": [3.25, 3.25, 3.25, 3.25]}, "guest's distance from the site, Å": 0.0, "largest move of a host atom, Å": 0.08, "strain energy of the fixed cell, eV": 0.0, "atoms around the guest (x y z from it, Å)": "Si -1.21 0.67 -2.22; Si 1.21 -0.67 -2.22; Si 1.21 0.67 2.22; Si -1.21 -0.67 2.22; Si -2.40 1.32 0.02; Si 2.40 1.32 -0.01; Si 2.40 -1.32 0.02; Si -2.40 -1.33 -0.01; Si 0.00 2.91 0.00; Si 0.00 -2.91 0.00; Nb 1.18 2.07 -2.19; Nb -1.18 2.07 2.20; Nb -1.18 -2.07 -2.19; Nb 1.18 -2.07 2.20"}}, "on the Si site": {"solution energy, eV": {"against pure Si": {"r²SCAN": 0.16, "PBEsol": 0.42, "RPBE": 0.2, "optB86b-vdW": 0.21}, "Nb-rich": {"r²SCAN": -0.64, "PBEsol": -0.57, "RPBE": -0.58, "optB86b-vdW": -0.59}, "Si-rich": {"r²SCAN": 0.16, "PBEsol": 0.42, "RPBE": 0.2, "optB86b-vdW": 0.21}}, "agreement": "r²SCAN, PBEsol, RPBE and optB86b-vdW put its value against pure Si from 0.16 to 0.42 eV, a spread of 162% of r²SCAN's value.", "in r²SCAN": {"guest's nearest atoms' distances, Å": {"Si": [2.57, 2.57, 2.66, 2.79, 2.79, 3.15, 3.16, 3.29, 3.29], "Nb": [2.67, 2.67, 2.78, 2.78, 2.86]}, "guest's Bader charge, e": 1.25, "guest's Bader volume, Å³": 8.5, "guest's moment, μB": 0.0, "relaxation volume, Å³": 2.9, "those distances in the perfect crystal, Å": {"Si": [2.56, 2.56, 2.63, 2.84, 2.84, 3.16, 3.16], "Nb": [2.61, 2.61, 2.74, 2.74, 2.84]}, "guest's distance from the site, Å": 0.03, "largest move of a host atom, Å": 0.06, "strain energy of the fixed cell, eV": 0.0, "atoms around the guest (x y z from it, Å)": "Si -1.17 0.64 2.20; Si -0.03 -1.33 -2.20; Si -2.31 -1.33 0.00; Nb 0.03 1.43 -2.25; Nb 1.25 -0.69 2.25; Nb -2.39 1.42 0.01; Nb 0.03 -2.78 -0.01; Si 0.09 2.78 -0.01; Si 2.46 -1.31 0.01; Nb 2.48 1.43 0.00; Si -1.15 -1.97 2.18; Si -2.28 -0.01 -2.18; Si 2.46 -0.01 -2.18; Si 1.23 2.14 2.18"}}, "added, as an interstitial": {"solution energy, eV": {"r²SCAN": 3.31, "PBEsol": 3.52, "RPBE": 3.32, "optB86b-vdW": 3.3}, "agreement": "r²SCAN, PBEsol, RPBE and optB86b-vdW put it from 3.30 to 3.52 eV, a spread of 7% of r²SCAN's value.", "in r²SCAN": {"form": "The guest is on a site of Si, 0.53 Å from its centre. An atom of Si (2.3 Å from the guest) lies off the sites, 2.22 Å from an atom of Si.", "guest's nearest atoms' distances, Å": {"Si": [2.28, 2.48, 2.55, 2.8, 2.83], "Nb": [2.52, 2.57, 2.75, 2.84]}, "guest's moment, μB": 0.0, "relaxation volume, Å³": 20.0, "atoms around the guest (x y z from it, Å)": "Si 1.63 0.77 1.40; Si 0.47 1.41 -1.98; Nb 0.41 -1.44 -2.03; Si -2.13 1.37 0.30; Nb -2.11 -1.44 0.27; Nb -0.81 0.74 2.52; Si 0.32 -2.77 0.26; Si -2.07 0.02 -1.93; Nb 0.38 2.80 0.26; Nb 2.82 -1.37 0.26; Si -0.80 -2.11 2.46; Si 2.70 -0.01 -1.99; Si 1.85 -1.00 2.74; Si 3.24 1.30 -0.04", "strain energy of the fixed cell, eV": 0.1}}}, "compared": {"Nb-rich": {"lowest of these sites": {"r²SCAN": "Si site", "PBEsol": "Si site", "RPBE": "Si site", "optB86b-vdW": "Si site"}, "each route's highest saddle over the guest on its lowest site, eV": {"as an interstitial": {"r²SCAN": 4.73, "PBEsol": 4.78, "RPBE": 4.6, "optB86b-vdW": 4.59}, "by Si vacancies": {"r²SCAN": 2.49, "PBEsol": 2.6, "RPBE": 2.26, "optB86b-vdW": 2.38}}, "lowest of these routes": {"r²SCAN": "by Si vacancies", "PBEsol": "by Si vacancies", "RPBE": "by Si vacancies", "optB86b-vdW": "by Si vacancies"}}, "Si-rich": {"lowest of these sites": {"r²SCAN": "Si site", "PBEsol": "Si site", "RPBE": "Si site", "optB86b-vdW": "Si site"}, "each route's highest saddle over the guest on its lowest site, eV": {"as an interstitial": {"r²SCAN": 3.93, "PBEsol": 3.79, "RPBE": 3.81, "optB86b-vdW": 3.79}, "by Si vacancies": {"r²SCAN": 3.29, "PBEsol": 3.59, "RPBE": 3.05, "optB86b-vdW": 3.18}}, "lowest of these routes": {"r²SCAN": "by Si vacancies", "PBEsol": "by Si vacancies", "RPBE": "by Si vacancies", "optB86b-vdW": "by Si vacancies"}}}, "run_times": ["r²SCAN relaxation of the perfect supercell, in our DFT code (162 atoms): 75 s on 16 vCPUs (AMD EPYC).", "r²SCAN single points at the full cutoff, on the fine mesh with a search for lower electronic states, and on the coarse mesh, in our DFT code, 9 runs (162 to 163 atoms): 31 to 38 s each on one H100.", "single points in PBEsol, RPBE, optB86b-vdW, in our DFT code, 4 runs (162 to 163 atoms): 12 to 36 s each on one H100.", "relaxations of a reference crystal or molecule in each functional, in our DFT code, 8 runs (1 to 9 atoms): 5 to 38 s each on 8 vCPUs (AMD EPYC, Intel Xeon).", "a search for single sites' forms with the learned potential PET-OMat-S 1.0, which only proposes structures, 2 runs (162 atoms): 57 to 90 s each on 4 vCPUs (AMD EPYC, Intel Xeon).", "r²SCAN relaxations of one site, in our DFT code, 2 runs (162 atoms): 127 to 135 s each on 8 vCPUs (AMD EPYC 9755).", "a search for forms and paths with the learned potential PET-OMat-S 1.0, which only proposes structures (163 atoms): 842 s on 8 vCPUs (AMD EPYC).", "a stretch of the search for the lowest path, which is many r²SCAN relaxations and elastic bands, in our DFT code (163 atoms): 237 s on one H100."]}